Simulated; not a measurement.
{"formula": "SrMg4Ag2", "space_group": "P4_2/mnm", "property": "surface energy and work function", "of": {"face": "(1 1 0)", "terminations": ["2 Mg, with Mg2Ag at 1.11 Å beneath it as cut", "Sr2Ag2, with 2 Mg at 1.52 Å beneath it as cut"]}, "method": {"name": "r²SCAN on a slab", "program": "dft", "known_error": "In our r²SCAN tests, work functions were 0.2 eV too low on average and up to 0.7 (37 faces of 16 crystals), and five elements' mean surface energies within 21% of measurement; compounds' are untested."}, "notes": ["The surface stress is rough: in our test on one face of a metal, it went from 0.8 to 1.9 N/m with the mesh and the thickness.", "The cut breaks 21.7 Sr–Mg (3.74 to 3.79 Å), 10.8 Mg–Ag (2.85 Å), 5.4 Sr–Ag (3.36 to 3.52 Å) and 3.6 Mg–Mg (3.05 Å) bonds per nm², for the two new faces together.", "The slab's two sides differ, so its energy and stress are their means, and any pair of numbers is in the order of the terminations.", "The slab is bare and stoichiometric. A learned potential (PET-OMat) chose its cut and starting positions, from which r²SCAN relaxed it, with its middle held. A reconstruction may have been missed, and no other thickness was tried."], "values": {"mean_surface_energy_J_per_m2": 0.82, "work_function_eV": [3.35, 2.8], "mean_tensile_surface_stress_averaged_over_directions_N_per_m": 0.3, "outer_atoms_move_out_from_slab_middle_A": [{"Mg": -0.13}, {"Sr": -0.11, "Ag": -0.17}]}, "structure": {"cell": {"a": 8.518, "c": 4.593}, "sites": [["Sr", "2a", 0, 0, 0], ["Mg", "8i", 0.1571, 0.5901, 0], ["Ag", "4f", 0.2786, 0.2786, 0]], "relaxed_in": "r²SCAN", "starting_structure": "a calculated one from the Alexandria database", "slab": {"atoms": 28, "thickness_A": 12.0, "surface_cell": {"a": 4.59, "b": 12.05, "gamma": 90.0}}}, "ground_state": {"method": "r²SCAN", "program": "dft", "energy_above_hull_meV_per_atom": 0, "magnetic_order": "none"}, "notes_on_the_results": {"notes": ["Another cut of this face gives 0.84 J/m², as the mean of its two sides.", "Another cut of this face gives 0.86 J/m²."]}, "run_times": {"this_property": ["The learned potential PET-OMat, first guess at the structure, which DFT may not use (14 atoms): 8 s on 4 vCPUs (Intel Xeon).", "The learned potential PET-OMat, screening and relaxations of candidate slabs, 4 runs: from 54 s (at most 112 atoms, 1 face) to 5.3 min (at most 112 atoms, 11 faces) on 16 vCPUs (AMD EPYC), summing to 9.2 min.", "r²SCAN relaxation in a fixed cell, 6 runs (cell with vacuum, 4 steps): from 21 s (28 atoms, 24 k-points) to 1.9 min (56 atoms, 16 k-points) on 16 vCPUs, summing to 6.7 min.", "r²SCAN single point, 11 runs: from 20 s (14 atoms, 672 k-points) to 90 s (56 atoms, 36 k-points, cell with vacuum) on 16 vCPUs, summing to 9.5 min.", "Together these used 6.8 vCPU-hours.", "These runs were for 6 cuts of its faces together."]}}